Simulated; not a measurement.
{"formula": "NbCoRu2", "space_group": "P4/mmm", "property": "orbital make-up of the electronic states", "method": {"name": "r²SCAN, with Löwdin's projections of the states", "program": "our DFT code", "known_error": "In our tests on 61 crystals, our DFT code and VASP agreed within 0.05 eV on a centre and 1 point on a share nine times in ten, but another choice of orbitals often changes a share by 10 to 60% of itself, and typically moves a centre by 0.1 eV, or by 0.3 for an early metal's d and 0.7 for a metal's p."}, "notes": ["Our DFT code projects the states on free atoms' orbitals, made orthogonal by Löwdin's method, and our own script averages over energy, so counts and shares are approximate.", "A shell's centre is the mean energy of the middle 80% of its filled states, over all its element's atoms, and its marks are the means around their 10% and 90% points. Its count includes its share of the bonds, so a formally empty shell has one too.", "Energies are from the Fermi level, and states are counted down to −12 eV, or −17 for Nb 4d. A shell may have gaps between its marks, so its centre is a mean and needn't be a level. Weight in a distant band can pull a mark far out, and the centre too.", "Densities of states are of both spins, and are converged to about 5%, except beside narrow peaks and in dips. Those at the Fermi level are averaged over about 0.1 eV, so beside a steep edge they take in its tail.", "The rest of the states lies in shells that aren't named, such as most elements' outer s, or in no orbital, as between the atoms. Most metals' empty p shells aren't projected on, so their neighbours' counts and shares take in part of that weight.", "The remaining notes are on the crystal's structure and ground state.", "r²SCAN puts the magnetic metals Cr, Fe and Co too low in energy beside many of their compounds, so one that has been made can seem unstable, most of all where that element is among its competing phases.", "r²SCAN can give a metal moments that are too large, or that the real one lacks, and can choose the wrong order."], "caution": "The crystal's structure or ground state is in some doubt; see the notes after the results.", "values": {"filled_shells": {"Nb 4d": {"electrons_per_atom": 4.2, "centre_eV": -3.02, "lower_mark_eV": -5.1, "upper_mark_eV": -0.7}, "Co 3d": {"electrons_per_atom": 7.7, "centre_eV": -2.22, "lower_mark_eV": -4.2, "upper_mark_eV": -0.6}, "Ru 4d": {"electrons_per_atom": 7.3, "centre_eV": -2.77, "lower_mark_eV": -4.8, "upper_mark_eV": -0.7}}, "states_at_the_fermi_level_per_eV_per_atom": 0.9, "mean_states_per_eV_per_atom_in_ranges_from_the_fermi_level": {"−1.5 to 0 eV": 1.27, "−0.3 to 0 eV": 0.96, "0 to 0.3 eV": 0.86, "0 to 1.5 eV": 0.7}, "shares_at_the_fermi_level_percent": {"Ru 4d": 52, "Co 3d": 25, "Nb 4d": 12, "the rest": 12}, "states_at_the_fermi_level_per_eV_per_atom_of_its_element": {"Nb 4d": 0.42, "Co 3d": 0.9, "Ru 4d": 0.93}}, "structure": {"cell": {"a": 3.842, "c": 3.739}, "sites": [["Nb", "1a", 0, 0, 0], ["Co", "1c", 0.5, 0.5, 0], ["Ru", "2e", 0, 0.5, 0.5]], "relaxed_in": "r²SCAN", "starting_structure": "a calculated one from the Alexandria database"}, "ground_state": {"method": "r²SCAN", "program": "our DFT code", "energy_above_hull_meV_per_atom": 82, "magnetic_order": "antiferromagnetic"}, "notes_on_the_results": {"notes": ["Within 1.5 eV of the Fermi level the density of states, per eV and atom and averaged over about 0.1 eV, is highest (1.68) at −0.95 eV. Within 1.5 eV of the Fermi level it is lowest (0.48) at +1.30 eV.", "The remaining notes are on the crystal's structure and ground state.", "In its magnetic order, a distortion strains the crystal by up to 0.6%, which is averaged out in the structure that is given."]}, "run_times": {"this_property": ["Our DFT code, r²SCAN single point with density of states (8 atoms, 450 k-points, 2,754-point k-mesh for the density of states, spin-polarised): 50 s on 16 vCPUs (Intel Xeon)."]}}